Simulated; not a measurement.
{"formula": "MgHf2Cu6", "space_group": "P6/mmm", "property": "electric field gradients and quadrupole couplings", "method": {"name": "r²SCAN", "program": "dft", "known_error": "In our tests on 74 crystals, 83 quadrupole couplings of various elements lay typically 10% from the measured ones, and within 25% four times in five, though small ones can be far off."}, "notes": ["The gradients are for atoms at rest. Vzz is the tensor's principal value of largest size. A coupling is the size of eQVzz/h, for the isotope's tabulated quadrupole moment Q (Stone, IAEA, INDC(NDS)-0833, 2021).", "Spin–orbit coupling is left out, which can move the gradients at and beside Hf. In our tests it moved some heavy elements' by next to nothing, and Bi's in Bi₂Se₃ by over half."], "caution": "Some of these results are doubtful; see the notes after them.", "structure": {"cell": {"a": 7.313, "c": 2.865}, "sites": [["Mg", "1a", 0, 0, 0], ["Hf", "2c", "1/3", "2/3", 0], ["Cu", "6k", 0.3315, 0, 0.5]], "relaxed_in": "r²SCAN", "starting_structure": "a calculated one from the Alexandria database"}, "values": {"sites": {"Mg": {"Vzz_1e21_V_per_m2": -0.51, "asymmetry": 0.0, "isotope": "25Mg", "quadrupole_coupling_size_MHz": 2.46, "highest_NQR_line_MHz": 0.737}, "Hf": {"Vzz_1e21_V_per_m2": 3.63, "asymmetry": 0.0, "isotope": "177Hf", "quadrupole_coupling_size_MHz": 296, "highest_NQR_line_MHz": 63.4}, "Cu": {"Vzz_1e21_V_per_m2": 5.91, "asymmetry": 0.62, "Vzz_axis": "along c", "isotope": "63Cu", "quadrupole_coupling_size_MHz": 31.4, "highest_NQR_line_MHz": 16.7}}}, "ground_state": {"method": "r²SCAN", "program": "dft", "energy_above_hull_meV_per_atom": 103, "magnetic_order": "none"}, "notes_on_the_results": {"notes": ["By Löwdin's projections, Cu's d orbitals hold 9.73 electrons, and dxy + dx²−y² − (dxz + dyz)/2 − dz² is −0.01, with z along the axis of Vzz. These counts move charge from anions to cations, so they compare only between sites with like neighbours, and to about 0.03 electron. A positive imbalance makes Vzz more positive, but uneven p orbitals, which aren't counted, often outweigh it.", "At Mg and Hf, a coarser mesh of k-points may change the gradient by up to a quarter, or by 0.04 × 10²¹ V/m² where it is small."]}, "run_times": {"this_property": ["r²SCAN single point with electric field gradients (9 atoms, 3,388 k-points): 12 s on 16 vCPUs (AMD EPYC).", "r²SCAN single point with electric field gradients (9 atoms, 1,782 k-points): 77 s on 4 vCPUs (Intel Xeon).", "r²SCAN single point (9 atoms, 833 k-points): 68 s on 4 vCPUs (Intel Xeon).", "Together these used 13 vCPU-minutes."]}}